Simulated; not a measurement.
{"formula": "CaV4O9", "space_group": "P4/n", "property": "effective masses", "method": {"name": "r²SCAN+U without spin–orbit coupling or phonons, as the bare bands' conductivity masses, averaged over each edge's carriers at 300 K", "program": "The DFT code and BoltzTraP2 26.3.1"}, "notes": ["A carrier's mass is the harmonic mean over directions.", "The distance to the next band is the least at one k-point, among the states within 0.1 eV of the edge.", "The moments are held in their order, which a real crystal may have lost at 300 K. Another order, even of nearly the same energy, can halve or double a heavy mass.", "Values are capped at 50 mₑ. A heavier mass is only rough, and the interpolation's noise can make it far too light.", "These masses can depend strongly on the U, and with the same U two codes differed by a quarter in one of our tests. Real carriers in such a crystal may hop as small polarons, which are left out.", "The remaining notes are on the crystal's structure and ground state.", "r²SCAN+U can choose the wrong magnetic order, or give one to a crystal that really has none.", "A U can give moments to a compound with one d electron that really has none, as it does the metal SrVO₃, and VO₂, whose ions really pair."], "caution": "Some of these results are doubtful; see the notes after them.", "values": {"electron_mass_mₑ": 13, "electron_masses_by_direction_mₑ": {"in the ab plane": 9.3, "along c": "over 50"}, "electron_density_of_states_mass_mₑ": 14, "effective_density_of_conduction_states_at_300_K_per_cm3": 1.4e+21, "distance_to_the_next_conduction_band_of_its_spin_eV": 0.0, "hole_mass_mₑ": 17, "hole_masses_by_direction_mₑ": {"in the ab plane": 11, "along c": "over 50"}, "hole_density_of_states_mass_mₑ": 20, "effective_density_of_valence_states_at_300_K_per_cm3": 2.3e+21, "distance_to_the_next_valence_band_of_its_spin_eV": 0.0}, "structure": {"origin_choice": 2, "cell": {"a": 8.303, "c": 5.007}, "sites": [["Ca", "2c", 0.25, 0.25, 0.3361], ["V", "8g", 0.0367, 0.6589, 0.1306], ["O", "2a", 0.25, 0.75, 0], ["O", "8g", 0.0002, 0.3227, 0.5552], ["O", "8g", 0.0434, 0.1431, 0.0334]], "relaxed_in": "r²SCAN+U (U = 1 eV on V)", "starting_structure": "a measured one from the Crystallography Open Database"}, "ground_state": {"method": "r²SCAN+U", "program": "dft", "energy_above_hull_meV_per_atom": 6, "magnetic_order": "antiferromagnetic", "kind_of_order_is_decided_in_this_method": false}, "notes_on_the_results": {"notes": ["Electrons: 9.30 mₑ in the ab plane and 85 along c, with a harmonic mean of 13.2. Their density-of-states mass, with all bands and valleys, is 14.4 mₑ. At the edge's own wavevector, the next band of its spin lies 0.03 eV higher. Among the states within 0.1 eV of the edge, that vertical distance falls to zero.", "Holes: 11.4 mₑ in the ab plane and 2200 along c, with a harmonic mean of 17.1. Their density-of-states mass, with all bands and valleys, is 20.2 mₑ. Two bands of one spin meet at the edge.", "The gap of these bands, 2.33 eV, is well under HSE06's, 3.98, but HSE06 can overstate the gaps of such compounds, so either may be the nearer.", "The magnetic cell is twice as large as the crystal's primitive cell. That folds the bands, so the next band can be the same one, brought from another wavevector.", "The remaining notes are on the crystal's structure and ground state.", "Learned potentials relaxed some other structures of this formula and put them higher, and DFT didn't calculate them, so one may still be lower.", "The magnetic order is undecided, since the lowest states are too close to rank with confidence."], "on_the_method": {"known_error": "We have no test on magnets or on bands as narrow as its electrons' and holes', whose masses depend strongly on the functional and the U, and whose real carriers often hop as small polarons."}}, "run_times": {"this_property": ["r²SCAN+U single point with band energies, 9 runs (56 atoms, 64 k-points, spin-polarised): from 2.0 min (bands at 17 k-points) to 10 min (bands at 160 k-points) on 16 vCPUs, summing to 51 min.", "BoltzTraP2, band interpolation and Boltzmann transport (56 atoms, 48 bands, 359 irreducible k-points): 8 s on 4 vCPUs (Intel Xeon).", "Together these used 14 vCPU-hours."]}}